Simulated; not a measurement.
{"formula": "Y2Sc2C3", "space_group": "C2/m", "property": "electric field gradients and quadrupole couplings", "method": {"name": "r²SCAN", "program": "dft", "known_error": "In our tests on 74 crystals, 83 quadrupole couplings of various elements lay typically 10% from the measured ones, and within 25% four times in five, though small ones can be far off."}, "notes": ["The gradients are for atoms at rest. Vzz is the tensor's principal value of largest size. A coupling is the size of eQVzz/h, for the isotope's tabulated quadrupole moment Q (Stone, IAEA, INDC(NDS)-0833, 2021). A site's number counts its element's sites in the structure's order."], "caution": "Some of these results are doubtful; see the notes after them.", "values": {"sites": {"Y": {"Vzz_1e21_V_per_m2": 16.2, "asymmetry": 0.15}, "Sc": {"Vzz_1e21_V_per_m2": -6.19, "asymmetry": 0.7, "Vzz_axis": "at 86° to its shortest bond (to C)", "isotope": "45Sc", "quadrupole_coupling_size_MHz": 33.0, "highest_NQR_line_MHz": 6.69}, "C1": {"Vzz_1e21_V_per_m2": -1.2, "asymmetry": 0.73}, "C2": {"Vzz_1e21_V_per_m2": 1.27, "asymmetry": 0.02}}}, "structure": {"cell": {"a": 11.91, "b": 3.586, "c": 6.09, "beta": 108.01}, "sites": [["Y", "4i", 0.3822, 0, 0.1267], ["Sc", "4i", 0.1608, 0, 0.3347], ["C", "2a", 0, 0, 0], ["C", "4i", 0.2357, 0, 0.7295]], "relaxed_in": "r²SCAN", "starting_structure": "a calculated one from the Alexandria database"}, "ground_state": {"method": "r²SCAN", "program": "dft", "energy_above_hull_meV_per_atom": 64, "magnetic_order": "none"}, "notes_on_the_results": {"notes": ["At Y, C1 and C2, a coarser mesh of k-points may change the gradient by up to a quarter, or by 0.04 × 10²¹ V/m² where it is small."]}, "run_times": {"this_property": ["r²SCAN single point with electric field gradients, 2 runs (7 atoms): 14 s (1,617 k-points) and 19 s (3,402 k-points) on 16 vCPUs (AMD EPYC)."]}}